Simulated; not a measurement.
{"formula": "MgRhAu", "space_group": "Cm", "property": "orbital make-up of the electronic states", "method": {"name": "r²SCAN, with Löwdin's projections of the states", "program": "our DFT code", "known_error": "In our tests on 61 crystals, our DFT code and VASP agreed within 0.05 eV on a centre and 1 point on a share nine times in ten, but another choice of orbitals often changes a share by 10 to 60% of itself, and typically moves a centre by 0.1 eV, or by 0.3 for an early metal's d and 0.7 for a metal's p."}, "notes": ["Our DFT code projects the states on free atoms' orbitals, made orthogonal by Löwdin's method, and our own script averages over energy, so counts and shares are approximate.", "A shell's centre is the mean energy of the middle 80% of its filled states, over all its element's atoms, and its marks are the means around their 10% and 90% points. Its count includes its share of the bonds, so a formally empty shell has one too.", "Energies are from the Fermi level, and states are counted down to −12 eV. A shell may have gaps between its marks, so its centre is a mean and needn't be a level. Weight in a distant band can pull a mark far out, and the centre too.", "Densities of states are of both spins, and are converged to about 5%, except beside narrow peaks and in dips. Those at the Fermi level are averaged over about 0.1 eV, so beside a steep edge they take in its tail.", "The rest of the states lies in shells that aren't named, such as most elements' outer s, or in no orbital, as between the atoms. Most metals' empty p shells aren't projected on, so their neighbours' counts and shares take in part of that weight.", "These states are calculated without spin–orbit coupling, which would split Au 5d."], "structure": {"cell": {"a": 8.65, "b": 4.053, "c": 5.57, "beta": 104.31}, "sites": [["Mg", "2a", 0, 0, 0], ["Mg", "2a", 0.3176, 0, 0.6465], ["Rh", "2a", 0.328, 0, 0.1388], ["Rh", "2a", 0.6616, 0, 0.8233], ["Au", "2a", 0.6587, 0, 0.3141], ["Au", "2a", 0.9896, 0, 0.5005]], "relaxed_in": "r²SCAN", "starting_structure": "a calculated one from the Open Quantum Materials Database"}, "values": {"filled_shells": {"Rh 4d": {"electrons_per_atom": 8.7, "centre_eV": -1.69, "lower_mark_eV": -4.1, "upper_mark_eV": -0.4}, "Au 5d": {"electrons_per_atom": 9.7, "centre_eV": -4.77, "lower_mark_eV": -6.0, "upper_mark_eV": -2.5}}, "states_at_the_fermi_level_per_eV_per_atom": 0.54, "mean_states_per_eV_per_atom_in_ranges_from_the_fermi_level": {"−1.5 to 0 eV": 1.12, "−0.3 to 0 eV": 0.73, "0 to 0.3 eV": 0.47, "0 to 1.5 eV": 0.31}, "shares_at_the_fermi_level_percent": {"Rh 4d": 65, "Au 5d": 9, "the rest": 27}, "states_at_the_fermi_level_per_eV_per_atom_of_its_element": {"Rh 4d": 1.05, "Au 5d": 0.14}}, "ground_state": {"method": "r²SCAN", "program": "our DFT code", "energy_above_hull_meV_per_atom": 76, "magnetic_order": "none"}, "notes_on_the_results": {"notes": ["Within 1.5 eV of the Fermi level the density of states, per eV and atom and averaged over about 0.1 eV, is highest (1.74) at −0.70 eV. It stays above half of that from −2.68 to −0.28 eV, which reaches beyond those 1.5 eV. Within 1.5 eV of the Fermi level it is lowest (0.21) at +1.45 eV."]}, "run_times": {"this_property": ["Our DFT code, r²SCAN single point with density of states (6 atoms, 700 k-points, 3,888-point k-mesh for the density of states): 46 s on 16 vCPUs (AMD EPYC)."]}}